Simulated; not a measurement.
{"material": "amorphous Ga₀.₈Al₀.₂O₁.₅ on monolayer MoTe₂", "family": "amorphous insulators on monolayer channels", "design": {"channel": "MoTe2", "host": "Ga", "guest": "Al", "share": 0.2, "nitrogen": 0}, "what": "one periodic stack of amorphous Ga₀.₈Al₀.₂O₁.₅ and monolayer MoTe₂, with two interfaces", "formula": "Al14Ga56Mo12H8O109Te24", "method": "A stack is periodic, with one perfect trigonal prismatic sheet of 12 formula units between the two faces of a film of the insulator. The film was melted and quenched alone by the learned potential PET-MAD, with every mass set to 25 u, and four hydrogens on each face, which extra anions balance (two H₂O in an oxide). Restraints kept it within 21 Å, the anions apart, and each hydrogen on an anion near its face. That potential, with D3's dispersion, laid the sheet on the film and set the stack's height. Then r²SCAN+rVV10 relaxed its atoms for up to about eight steps at Γ, and r²SCAN at one other k-point lined up the sheet and the film's middle by the potentials at their atoms. The insulator's edges are medians over 6 cells of the glass alone, which PET-MAD quenched and r²SCAN relaxed. They are from PBE0 with 1/ε∞ of exact exchange, in one snapshot of PET-MAD's zero-point and 300 K vibrations. The sheet is cut from the 2H crystal, as r²SCAN+rVV10 relaxes that. Its edges are the free sheet's in HSE06, each moved as spin–orbit coupling moves r²SCAN's. The code is our DFT code, but for the crystal, the spin–orbit shifts and the glass's ε∞, which are VASP's.", "check_against_measurements": {"summary": "This method failed its check, against 20 barriers for holes by photoemission on MoS₂ and WS₂ of one or more layers. A change of insulator was 1.31 eV off (root mean square), where 0.5 was allowed and predicting no change gives 1.28. The values were 1.0 eV off, and the worst, one each of TiO₂ and ZnO, 2.5 eV. Three changes of channel on silica were 0.95 eV off, against 0.57. Six conduction edges by internal photoemission were from 0.4 eV too low to 1.4 eV too high. These figures are from before hydrogen was tethered to the anions in the melt. The channel's gap, which the barrier for electrons subtracts, is unchecked, as are the density, the permittivity and the bonds.", "properties": {}}, "caveats": ["The barriers rest on the dipoles of the film's faces, which the potential and the assumed amount of hydrogen set, and the standard errors leave that out. The potential feels no long-range field, and nothing keeps a film unpolarised. So a stack's barriers are for the film's middle, between faces whose own can differ by 2 eV. An insulator that is grown on a sheet may meet it quite differently, and its screening of the sheet's gap isn't included.", "A stack has a gap if r²SCAN gives it over 0.3 eV at its one k-point. The others are averaged in, and the mean is unsound if they are the majority.", "By our own rule, a cell is partly crystallised if its cations' strongest Bragg peak is over half a perfect crystal's. Glassy ones have 0.15 to 0.4 of it, and some lie between.", "The hybrid's gaps of these glasses can miss those of real films by about 2 eV either way. Silica's is 9.9 eV against a measured 8.9 (Afanas'ev and Stesmans, 2000).", "The quick quench leaves defects in some films, such as molecules of water, or silicon with under four anions."], "this_stack": {"electron_barrier_ev": -0.507, "hole_barrier_ev": 4.145, "r2scan_gap_at_one_k_point_ev": 0.851}, "mean_of_all_stacks": {"electron_barrier_ev": -0.2, "hole_barrier_ev": 3.839, "percent_with_a_gap": 93.75}, "partly_crystallised": false, "strongest_bragg_peak_of_the_cations": 0.146, "closest_pair_across_without_hydrogen": {"atoms": "Te–O", "angstrom": 2.89}, "hydrogens_on_no_anion": 0, "quench_ps": 15.0, "structure_from_learned_potential": {"lattice_angstrom": [[12.271, 0.0, 0.0], [-6.135, 10.627, 0.0], [0.0, 0.0, 27.08]], "sites_fractional": [["Mo", 0.1355, 0.6551, 0.0725], ["Te", 0.8026, 0.3228, 0.0071], ["Te", 0.8017, 0.3214, 0.1397], ["Mo", 0.3016, 0.9892, 0.0723], ["Te", 0.9679, 0.6548, 0.0069], ["Te", 0.9704, 0.6552, 0.14], ["Mo", 0.1354, 0.1557, 0.0736], ["Te", 0.7998, 0.8182, 0.0098], ["Te", 0.8026, 0.8224, 0.1402], ["Mo", 0.3012, 0.4883, 0.0726], ["Te", 0.9684, 0.1553, 0.0071], ["Te", 0.9687, 0.1559, 0.1401], ["Mo", 0.4691, 0.8229, 0.0724], ["Te", 0.135, 0.4876, 0.0063], ["Te", 0.1365, 0.4902, 0.1396], ["Mo", 0.4678, 0.3218, 0.0733], ["Te", 0.1334, 0.9884, 0.0065], ["Te", 0.1366, 0.9893, 0.1397], ["Mo", 0.633, 0.6544, 0.0751], ["Te", 0.3016, 0.3211, 0.0065], ["Te", 0.3019, 0.3232, 0.14], ["Mo", 0.8023, 0.9889, 0.0737], ["Te", 0.4696, 0.655, 0.0067], ["Te", 0.4644, 0.6557, 0.139], ["Mo", 0.636, 0.1549, 0.073], ["Te", 0.3026, 0.8224, 0.0061], ["Te", 0.3017, 0.8228, 0.1383], ["Mo", 0.8024, 0.4892, 0.0737], ["Te", 0.4701, 0.1565, 0.0065], ["Te", 0.4684, 0.1543, 0.1391], ["Mo", 0.9695, 0.8215, 0.0739], ["Te", 0.6354, 0.4904, 0.0081], ["Te", 0.6341, 0.4877, 0.1396], ["Mo", 0.9695, 0.3229, 0.0735], ["Te", 0.6377, 0.9889, 0.0062], ["Te", 0.6347, 0.9879, 0.1396], ["Ga", 0.4309, 0.6312, 0.7326], ["O", 0.5186, 0.3718, 0.3515], ["Ga", 0.8747, 0.9224, 0.5214], ["O", 0.0864, 0.8967, 0.5816], ["Al", 0.6132, 0.5957, 0.273], ["O", 0.4943, 0.6688, 0.5625], ["O", 0.1584, 0.5441, 0.5536], ["O", 0.7391, 0.9144, 0.3606], ["O", 0.2389, 0.8507, 0.7148], ["Ga", 0.7683, 0.478, 0.7572], ["Ga", 0.702, 0.5513, 0.8736], ["Ga", 0.935, 0.532, 0.5083], ["Ga", 0.6804, 0.7465, 0.3739], ["O", 0.2012, 0.9915, 0.7783], ["O", 0.3421, 0.522, 0.8519], ["Ga", 0.1677, 0.3847, 0.6978], ["Ga", 0.4689, 0.9159, 0.5995], ["Ga", 0.6401, 0.3698, 0.313], ["Al", 0.9645, 0.218, 0.593], ["O", 0.9136, 0.1222, 0.5361], ["Al", 0.5135, 0.1752, 0.4843], ["Ga", 0.1291, 0.8132, 0.7709], ["O", 0.9304, 0.133, 0.4331], ["O", 0.3124, 0.9569, 0.2897], ["O", 0.0644, 0.553, 0.4582], ["Ga", 0.3015, 0.3595, 0.2786], ["O", 0.7489, 0.2247, 0.6872], ["O", 0.1963, 0.6749, 0.279], ["Ga", 0.3944, 0.7125, 0.3935], ["O", 0.6125, 0.0568, 0.3659], ["O", 0.4332, 0.8185, 0.2303], ["Ga", 0.13, 0.642, 0.402], ["O", 0.8469, 0.3555, 0.4986], ["O", 0.8279, 0.5437, 0.4614], ["Ga", 0.7372, 0.3, 0.5522], ["Ga", 0.0579, 0.5422, 0.7829], ["O", 0.6212, 0.6139, 0.4925], ["O", 0.3769, 0.1787, 0.4682], ["O", 0.9809, 0.3577, 0.6303], ["O", 0.8834, 0.1094, 0.6445], ["O", 0.5358, 0.6684, 0.7867], ["O", 0.0583, 0.6896, 0.5325], ["O", 0.6236, 0.7074, 0.2317], ["O", 0.0381, 0.0499, 0.3552], ["O", 0.8117, 0.8903, 0.8288], ["Ga", 0.6463, 0.6181, 0.7603], ["Ga", 0.5559, 0.5555, 0.5519], ["Ga", 0.2826, 0.2138, 0.6788], ["O", 0.7184, 0.1215, 0.4704], ["O", 0.5075, 0.6427, 0.3808], ["O", 0.7683, 0.1764, 0.5831], ["O", 0.6088, 0.6319, 0.883], ["O", 0.8352, 0.7015, 0.8981], ["Ga", 0.7611, 0.4032, 0.4201], ["O", 0.912, 0.1717, 0.8441], ["O", 0.3979, 0.4159, 0.5367], ["O", 0.1661, 0.261, 0.7971], ["O", 0.4117, 0.7722, 0.7213], ["Ga", 0.9204, 0.0404, 0.8659], ["Al", 0.8861, 0.321, 0.3353], ["O", 0.2642, 0.3476, 0.3485], ["O", 0.9707, 0.9265, 0.6783], ["O", 0.8955, 0.1877, 0.3295], ["O", 0.5873, 0.9797, 0.6523], ["O", 0.5721, 0.2138, 0.5428], ["O", 0.815, 0.4696, 0.5692], ["O", 0.6486, 0.3973, 0.8975], ["Ga", 0.6034, 0.2328, 0.7029], ["O", 0.9846, 0.7258, 0.7321], ["O", 0.206, 0.9405, 0.4868], ["Ga", 0.5902, 0.0049, 0.4303], ["O", 0.0211, 0.6766, 0.3651], ["Al", 0.0387, 0.1749, 0.4852], ["Ga", 0.2114, 0.7239, 0.5642], ["Ga", 0.2612, 0.7249, 0.6853], ["Ga", 0.2785, 0.2949, 0.5771], ["O", 0.0887, 0.4247, 0.8114], ["O", 0.3105, 0.5293, 0.4653], ["Ga", 0.9098, 0.0775, 0.3683], ["O", 0.8631, 0.3396, 0.3995], ["Ga", 0.8476, 0.6521, 0.3543], ["Ga", 0.4086, 0.6287, 0.6217], ["O", 0.5614, 0.8011, 0.8763], ["Ga", 0.7682, 0.9279, 0.769], ["O", 0.7353, 0.5756, 0.7108], ["Ga", 0.4447, 0.2647, 0.4071], ["O", 0.0058, 0.3172, 0.7238], ["Ga", 0.0056, 0.6416, 0.6768], ["O", 0.1072, 0.6925, 0.8138], ["Ga", 0.9426, 0.8563, 0.6147], ["O", 0.2821, 0.7833, 0.4146], ["Ga", 0.6252, 0.1372, 0.3018], ["O", 0.273, 0.1931, 0.2799], ["O", 0.2122, 0.4307, 0.2572], ["O", 0.365, 0.7519, 0.6255], ["O", 0.0108, 0.4632, 0.3104], ["O", 0.8914, 0.4368, 0.7591], ["O", 0.335, 0.7774, 0.517], ["O", 0.1257, 0.2769, 0.5849], ["Al", 0.1127, 0.4979, 0.6134], ["O", 0.3836, 0.2493, 0.8311], ["O", 0.3212, 0.9164, 0.5898], ["O", 0.9145, 0.6566, 0.2795], ["O", 0.4311, 0.4044, 0.4276], ["Ga", 0.6163, 0.9293, 0.3269], ["Al", 0.3548, 0.1105, 0.3035], ["O", 0.4845, 0.0606, 0.7176], ["O", 0.3189, 0.1328, 0.3671], ["Ga", 0.2498, 0.013, 0.5971], ["O", 0.6279, 0.5399, 0.6095], ["Al", 0.3371, 0.4033, 0.4749], ["Al", 0.7401, 0.112, 0.6441], ["O", 0.1392, 0.2193, 0.6887], ["Ga", 0.5375, 0.7924, 0.5097], ["Ga", 0.3475, 0.8315, 0.2835], ["Ga", 0.4394, 0.4693, 0.3642], ["O", 0.2075, 0.2451, 0.4792], ["Al", 0.2221, 0.1048, 0.4935], ["Al", 0.531, 0.9391, 0.7162], ["O", 0.0437, 0.0281, 0.4972], ["O", 0.6467, 0.9625, 0.7561], ["O", 0.0447, 0.3256, 0.4844], ["O", 0.2299, 0.5813, 0.3685], ["O", 0.9216, 0.0718, 0.7531], ["Ga", 0.9962, 0.2397, 0.7877], ["Ga", 0.7713, 0.6557, 0.4687], ["O", 0.7216, 0.8974, 0.4981], ["Ga", 0.9751, 0.0769, 0.6904], ["O", 0.7675, 0.4812, 0.3598], ["O", 0.7228, 0.6777, 0.3203], ["Al", 0.2337, 0.428, 0.8095], ["O", 0.5179, 0.1988, 0.2915], ["Ga", 0.5305, 0.4606, 0.6677], ["Ga", 0.1864, 0.5185, 0.3039], ["Ga", 0.057, 0.8345, 0.517], ["O", 0.5024, 0.4586, 0.7391], ["Ga", 0.1948, 0.1722, 0.3475], ["O", 0.2821, 0.4854, 0.7467], ["Ga", 0.1598, 0.4932, 0.4887], ["O", 0.8724, 0.4811, 0.6688], ["Ga", 0.0394, 0.6264, 0.3021], ["Ga", 0.7595, 0.5054, 0.6277], ["Ga", 0.4762, 0.3196, 0.7766], ["O", 0.4672, 0.0226, 0.462], ["O", 0.4583, 0.5008, 0.292], ["O", 0.6058, 0.3513, 0.6595], ["O", 0.6334, 0.0138, 0.2697], ["O", 0.5184, 0.8276, 0.4418], ["O", 0.7511, 0.302, 0.3034], ["O", 0.3673, 0.2015, 0.7315], ["O", 0.2413, 0.5049, 0.6465], ["Ga", 0.3168, 0.8784, 0.471], ["O", 0.7238, 0.5602, 0.8057], ["Al", 0.4901, 0.6452, 0.8504], ["O", 0.2568, 0.0586, 0.6612], ["O", 0.8927, 0.7803, 0.5066], ["O", 0.8041, 0.7277, 0.4065], ["O", 0.665, 0.4822, 0.2588], ["O", 0.896, 0.6949, 0.6405], ["O", 0.1264, 0.6543, 0.6286], ["O", 0.3685, 0.348, 0.6384], ["O", 0.5727, 0.9358, 0.5493], ["O", 0.2703, 0.1439, 0.5586], ["Ga", 0.8855, 0.2579, 0.4529], ["O", 0.8346, 0.8892, 0.5861], ["O", 0.4946, 0.6082, 0.6731], ["Ga", 0.8656, 0.7576, 0.7043], ["O", 0.09, 0.0619, 0.8618], ["O", 0.4478, 0.8076, 0.3336], ["O", 0.842, 0.9484, 0.9209], ["Ga", 0.7355, 0.804, 0.8876], ["O", 0.5995, 0.2785, 0.4335], ["O", 0.749, 0.7846, 0.7353], ["Ga", 0.7373, 0.0482, 0.5277], ["Ga", 0.2196, 0.1436, 0.8128], ["Al", 0.9031, 0.3641, 0.6947], ["O", 0.6248, 0.3167, 0.7629], ["Ga", 0.3158, 0.026, 0.7222], ["O", 0.1159, 0.5917, 0.7157], ["H", 0.5157, 0.894, 0.2345], ["H", 0.5548, 0.7246, 0.233], ["H", 0.9451, 0.7373, 0.2636], ["H", 0.7545, 0.5257, 0.2515], ["H", 0.916, 0.7282, 0.8831], ["H", 0.1013, 0.0096, 0.8855], ["H", 0.5673, 0.3389, 0.8835], ["H", 0.5656, 0.8721, 0.8595]]}, "structure_after_r2scan": {"lattice_angstrom": [[12.271, 0.0, 0.0], [-6.135, 10.627, 0.0], [0.0, 0.0, 27.08]], "sites_fractional": [["Mo", 0.0827, 0.6191, 0.0723], ["Te", 0.7497, 0.2866, 0.006], ["Te", 0.7472, 0.286, 0.1393], ["Mo", 0.249, 0.9525, 0.0719], ["Te", 0.9157, 0.6169, 0.0057], ["Te", 0.9153, 0.6198, 0.1381], ["Mo", 0.0813, 0.1194, 0.0721], ["Te", 0.7456, 0.783, 0.0064], ["Te", 0.7508, 0.7871, 0.1366], ["Mo", 0.2484, 0.4526, 0.0723], ["Te", 0.9173, 0.1251, 0.0059], ["Te", 0.9153, 0.1195, 0.1389], ["Mo", 0.4156, 0.7857, 0.0716], ["Te", 0.0819, 0.4522, 0.0059], ["Te", 0.0835, 0.4543, 0.1397], ["Mo", 0.4136, 0.2837, 0.0721], ["Te", 0.0829, 0.9537, 0.005], ["Te", 0.0815, 0.9515, 0.1381], ["Mo", 0.5788, 0.6179, 0.0719], ["Te", 0.248, 0.2858, 0.0056], ["Te", 0.2484, 0.2855, 0.1388], ["Mo", 0.7516, 0.9555, 0.0707], ["Te", 0.4135, 0.618, 0.005], ["Te", 0.414, 0.6195, 0.1385], ["Mo", 0.5819, 0.1203, 0.0719], ["Te", 0.2486, 0.7855, 0.0055], ["Te", 0.2498, 0.7863, 0.1386], ["Mo", 0.7477, 0.4521, 0.0721], ["Te", 0.4152, 0.119, 0.0053], ["Te", 0.4149, 0.1179, 0.1389], ["Mo", 0.9167, 0.7855, 0.0708], ["Te", 0.5801, 0.4513, 0.0059], ["Te", 0.5793, 0.4523, 0.1376], ["Mo", 0.9161, 0.2884, 0.0734], ["Te", 0.5829, 0.9541, 0.0051], ["Te", 0.5844, 0.9534, 0.1368], ["Ga", 0.4455, 0.6428, 0.7353], ["O", 0.5293, 0.3806, 0.3529], ["Ga", 0.9023, 0.9378, 0.519], ["O", 0.1069, 0.9009, 0.5816], ["Al", 0.6098, 0.6021, 0.2705], ["O", 0.5084, 0.6755, 0.5651], ["O", 0.1728, 0.5464, 0.551], ["O", 0.744, 0.9209, 0.3591], ["O", 0.2497, 0.8567, 0.7139], ["Ga", 0.7814, 0.4831, 0.7558], ["Ga", 0.7454, 0.5757, 0.8727], ["Ga", 0.9285, 0.53, 0.5084], ["Ga", 0.6829, 0.7526, 0.3709], ["O", 0.2133, 0.0004, 0.7748], ["O", 0.3593, 0.5213, 0.8536], ["Ga", 0.1806, 0.4, 0.7018], ["Ga", 0.4714, 0.9152, 0.5896], ["Ga", 0.6454, 0.3783, 0.3109], ["Al", 0.9636, 0.2188, 0.5927], ["O", 0.9327, 0.1343, 0.5349], ["Al", 0.5254, 0.1812, 0.4829], ["Ga", 0.1414, 0.8216, 0.7696], ["O", 0.9357, 0.1408, 0.4308], ["O", 0.3181, 0.9616, 0.2939], ["O", 0.0627, 0.5587, 0.4577], ["Ga", 0.3003, 0.3618, 0.2809], ["O", 0.7597, 0.2306, 0.6845], ["O", 0.2013, 0.6826, 0.2817], ["Ga", 0.399, 0.7116, 0.3983], ["O", 0.6201, 0.0621, 0.3683], ["O", 0.4336, 0.8132, 0.2341], ["Ga", 0.1352, 0.6523, 0.4024], ["O", 0.8572, 0.3566, 0.5009], ["O", 0.8162, 0.5412, 0.4637], ["Ga", 0.7455, 0.2999, 0.5538], ["Ga", 0.0722, 0.5488, 0.7817], ["O", 0.6373, 0.6509, 0.4964], ["O", 0.3876, 0.1865, 0.4697], ["O", 0.9907, 0.3618, 0.6286], ["O", 0.8953, 0.1124, 0.6444], ["O", 0.5495, 0.6765, 0.789], ["O", 0.0519, 0.6824, 0.5339], ["O", 0.6102, 0.7189, 0.236], ["O", 0.0412, 0.0543, 0.3556], ["O", 0.8087, 0.9058, 0.8321], ["Ga", 0.6581, 0.6232, 0.7624], ["Ga", 0.5659, 0.563, 0.554], ["Ga", 0.2936, 0.2247, 0.6797], ["O", 0.7259, 0.1255, 0.4708], ["O", 0.5125, 0.6462, 0.3815], ["O", 0.782, 0.1772, 0.5831], ["O", 0.6355, 0.6368, 0.8805], ["O", 0.8744, 0.7372, 0.8865], ["Ga", 0.7638, 0.413, 0.4165], ["O", 0.929, 0.1851, 0.8458], ["O", 0.4101, 0.4275, 0.5354], ["O", 0.1788, 0.2672, 0.7962], ["O", 0.4227, 0.7783, 0.72], ["Ga", 0.9304, 0.0503, 0.868], ["Al", 0.8903, 0.3284, 0.3346], ["O", 0.2705, 0.3514, 0.3523], ["O", 0.9761, 0.931, 0.6782], ["O", 0.9008, 0.1958, 0.329], ["O", 0.5972, 0.9775, 0.647], ["O", 0.5824, 0.217, 0.5414], ["O", 0.8158, 0.4697, 0.5688], ["O", 0.7337, 0.439, 0.9002], ["Ga", 0.6113, 0.2352, 0.7013], ["O", 0.9949, 0.7291, 0.7313], ["O", 0.2134, 0.9506, 0.487], ["Ga", 0.598, 0.0032, 0.4318], ["O", 0.0279, 0.6874, 0.3664], ["Al", 0.0498, 0.1867, 0.4803], ["Ga", 0.1964, 0.7052, 0.5669], ["Ga", 0.2712, 0.7322, 0.6828], ["Ga", 0.2921, 0.3096, 0.5776], ["O", 0.1039, 0.4324, 0.811], ["O", 0.32, 0.5429, 0.463], ["Ga", 0.9113, 0.0814, 0.3662], ["O", 0.8658, 0.3473, 0.399], ["Ga", 0.8525, 0.6637, 0.3503], ["Ga", 0.4316, 0.6479, 0.6256], ["O", 0.5706, 0.7927, 0.8851], ["Ga", 0.7803, 0.9353, 0.7692], ["O", 0.7422, 0.579, 0.7093], ["Ga", 0.4525, 0.2725, 0.4078], ["O", 0.0155, 0.3227, 0.7238], ["Ga", 0.0178, 0.6455, 0.6763], ["O", 0.126, 0.7009, 0.811], ["Ga", 0.9623, 0.8643, 0.6152], ["O", 0.2887, 0.7791, 0.4247], ["Ga", 0.6269, 0.1429, 0.3037], ["O", 0.2744, 0.1968, 0.2824], ["O", 0.2091, 0.4314, 0.2612], ["O", 0.3761, 0.7598, 0.6242], ["O", 0.0135, 0.4729, 0.3116], ["O", 0.9055, 0.444, 0.7579], ["O", 0.3333, 0.8206, 0.534], ["O", 0.1407, 0.3126, 0.5834], ["Al", 0.1398, 0.4557, 0.6036], ["O", 0.3908, 0.2479, 0.8282], ["O", 0.3809, 0.9846, 0.609], ["O", 0.9234, 0.6734, 0.2818], ["O", 0.4472, 0.4171, 0.4293], ["Ga", 0.6155, 0.9326, 0.3277], ["Al", 0.358, 0.1156, 0.3048], ["O", 0.4959, 0.0636, 0.7156], ["O", 0.3253, 0.1403, 0.369], ["Ga", 0.2676, 0.0289, 0.5988], ["O", 0.6399, 0.5478, 0.6097], ["Al", 0.3481, 0.4171, 0.4739], ["Al", 0.7474, 0.1088, 0.6453], ["O", 0.1513, 0.2337, 0.6872], ["Ga", 0.5881, 0.7909, 0.5072], ["Ga", 0.3532, 0.8369, 0.2858], ["Ga", 0.4469, 0.4743, 0.3641], ["O", 0.2199, 0.26, 0.4788], ["Al", 0.2323, 0.1161, 0.4935], ["Al", 0.5421, 0.9432, 0.71], ["O", 0.0596, 0.0439, 0.4916], ["O", 0.6704, 0.9744, 0.7442], ["O", 0.054, 0.3351, 0.4788], ["O", 0.2321, 0.5879, 0.3707], ["O", 0.9382, 0.0787, 0.7546], ["Ga", 0.0091, 0.2474, 0.7885], ["Ga", 0.7803, 0.6699, 0.467], ["O", 0.7553, 0.9153, 0.4926], ["Ga", 0.9896, 0.0856, 0.6916], ["O", 0.7757, 0.4934, 0.3574], ["O", 0.7213, 0.6813, 0.3181], ["Al", 0.2481, 0.4331, 0.8114], ["O", 0.5208, 0.2055, 0.2932], ["Ga", 0.5458, 0.4687, 0.6698], ["Ga", 0.1889, 0.5269, 0.3054], ["Ga", 0.0702, 0.835, 0.518], ["O", 0.514, 0.463, 0.7407], ["Ga", 0.1988, 0.1761, 0.3496], ["O", 0.2979, 0.4955, 0.749], ["Ga", 0.1639, 0.5015, 0.4835], ["O", 0.8825, 0.4865, 0.6684], ["Ga", 0.0446, 0.637, 0.303], ["Ga", 0.7695, 0.5102, 0.6284], ["Ga", 0.489, 0.3209, 0.7759], ["O", 0.4767, 0.0269, 0.4622], ["O", 0.4585, 0.501, 0.2928], ["O", 0.6177, 0.3583, 0.6587], ["O", 0.6303, 0.018, 0.2713], ["O", 0.5312, 0.8276, 0.4452], ["O", 0.7538, 0.3077, 0.304], ["O", 0.394, 0.2108, 0.7255], ["O", 0.26, 0.5126, 0.6477], ["Ga", 0.325, 0.8906, 0.4751], ["O", 0.738, 0.5635, 0.8044], ["Al", 0.5077, 0.6451, 0.8539], ["O", 0.2433, 0.0625, 0.6626], ["O", 0.9117, 0.792, 0.5015], ["O", 0.8051, 0.7324, 0.4042], ["O", 0.6594, 0.4857, 0.2571], ["O", 0.9056, 0.701, 0.6398], ["O", 0.1414, 0.6751, 0.6305], ["O", 0.3821, 0.3572, 0.6379], ["O", 0.5911, 0.9272, 0.5456], ["O", 0.2668, 0.1532, 0.5598], ["Ga", 0.8892, 0.2636, 0.451], ["O", 0.859, 0.8988, 0.5827], ["O", 0.5121, 0.6188, 0.6763], ["Ga", 0.8754, 0.7608, 0.704], ["O", 0.0966, 0.0616, 0.859], ["O", 0.449, 0.8124, 0.339], ["O", 0.866, 0.9566, 0.9234], ["Ga", 0.7509, 0.8123, 0.892], ["O", 0.6067, 0.2831, 0.4317], ["O", 0.7663, 0.7894, 0.7396], ["Ga", 0.7518, 0.0534, 0.5266], ["Ga", 0.2264, 0.1446, 0.8119], ["Al", 0.9147, 0.3699, 0.6931], ["O", 0.6388, 0.3215, 0.7613], ["Ga", 0.3262, 0.031, 0.7171], ["O", 0.13, 0.5941, 0.7146], ["H", 0.5148, 0.8909, 0.2335], ["H", 0.5341, 0.7244, 0.2334], ["H", 0.9483, 0.7462, 0.261], ["H", 0.7296, 0.5064, 0.2354], ["H", 0.9291, 0.7462, 0.9138], ["H", 0.0957, 0.9931, 0.8771], ["H", 0.6523, 0.3654, 0.8952], ["H", 0.5586, 0.8633, 0.8795]]}, "definitions": "The barrier for holes is the channel's valence edge less the insulator's, and that for electrons is the insulator's conduction edge less the channel's. By our own rule, the glass's valence edge passes over one filled level for every 20 anions, which in oxides usually puts it 0.2 to 0.7 eV under the highest, and with nitrogen can put it further. Its conduction edge passes over up to as many empty levels that are spread over fewer than ten atoms.", "run_times": ["r²SCAN and HSE06 on the channel in our DFT code, 2 runs (3 to 12 atoms): 17 to 235 s each on 16 vCPUs (AMD EPYC, Intel Xeon).", "melt, quench and vibrations of the glass with PET-MAD, 6 runs (125 atoms): 2,249 to 2,821 s each on 4 vCPUs (AMD EPYC).", "r²SCAN relaxation of the glass in our DFT code, 6 runs (125 atoms): 115 to 425 s each on 16 vCPUs (AMD EPYC, Intel Xeon).", "levels of the glass in our DFT code, once with HSE06 and twice with dielectric-dependent PBE0, 6 runs (125 atoms): 427 to 849 s each on 16 vCPUs (AMD EPYC, Intel Xeon).", "melt and quench of the film with PET-MAD, 16 runs (187 atoms): 1,332 to 4,235 s each on 4 vCPUs (AMD EPYC, Intel Xeon).", "relaxation of the sheet on the film with PET-MAD and D3, 16 runs (223 atoms): 534 to 2,017 s each on 4 vCPUs (AMD EPYC).", "r²SCAN+rVV10 relaxation of the stack in our DFT code, 16 runs (223 atoms): 117 to 391 s each on 16 vCPUs (AMD EPYC, Intel Xeon)."]}